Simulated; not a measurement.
{"formula": "Na4GeO4", "space_group": "P-1", "property": "point defect", "of": {"defect": "Sb on Ge's site"}, "method": {"name": "r²SCAN supercell at one k-point, searched from several starting structures in PBEsol, relaxed in VASP, given its energies by single points in our DFT code, corrected for its size, and set against HSE06's band edges", "program": "VASP 6.6.1 for the supercells' structures, with our DFT code for their energies, our DFT code for the band edges and the permittivity, and pydefect 0.10.1 for the correction", "known_error": "Twenty donors' levels were 0.15 eV from measured ones on average, but the seven deeper than 0.1 eV were 0.4 off and the worst 1.4; formation energies were 0.5 eV off for Schottky and Frenkel pairs, nearly all in halides, and a like calculation of neutral oxygen vacancies was 0.8 eV off. All those tests but the oxygen vacancies' had VASP's energies for the supercells, and not our DFT code's. The cells weren't relaxed again in our DFT code, which would usually change the energies only slightly. A capture's relaxation and emission peak are more sensitive to that."}, "notes": ["Charges from +1 to −1 were calculated, in a supercell of 72 atoms whose images lie 10.6 Å apart. There, at one mean-value k-point, away from Γ, VASP relaxed ten defect structures with PBEsol, and then, with r²SCAN, the best at each charge that the defect held. A relaxation stops, often at its first step in the second functional, once it is predicted to gain under 4 meV more in the first or 8 meV in the second, and that gain is counted. One that runs out of steps may have up to 50 meV left. The size correction (after Kumagai and Oba) uses a static permittivity of 5.8 to 7.2 by axis.", "The remaining notes are on the crystal's structure and ground state.", "The gap in r²SCAN is typically 20 to 30% too narrow, by our tests."], "caution": "Some of these results are doubtful; see the notes after them.", "structure": {"cell": {"a": 5.664, "b": 5.673, "c": 8.563, "alpha": 81.3, "beta": 71.41, "gamma": 68.08}, "sites": [["Na", "2i", 0.0197, 0.2661, 0.4353], ["Na", "2i", 0.1065, 0.7288, 0.1792], ["Na", "2i", 0.2593, 0.2432, 0.013], ["Na", "2i", 0.4483, 0.2399, 0.6038], ["Ge", "2i", 0.343, 0.721, 0.755], ["O", "2i", 0.1401, 0.5305, 0.8047], ["O", "2i", 0.2042, 0.9741, 0.6239], ["O", "2i", 0.3373, 0.4702, 0.3613], ["O", "2i", 0.3518, 0.846, 0.9273]], "relaxed_in": "r²SCAN", "starting_structure": "a calculated one from the Materials Project"}, "values": {"host_band_gap_eV": 4.66, "stable_charges": [1, 0, -1], "transition_levels": [{"charges": "+1/0", "above_valence_band_eV": 3.24, "below_conduction_band_eV": 1.42}, {"charges": "0/-1", "above_valence_band_eV": 3.41, "below_conduction_band_eV": 1.25}], "formation_energy_with_fermi_level_at_valence_band_top_eV": {"+1": -2.11, "0": 1.13, "-1": 4.54}, "formation_energy_with_fermi_level_in_mid_gap_eV": 0.22, "growth_for_these_energies": {"favours_the_defect": "most", "chemical_potentials_from_elements_at_0_K_eV": {"Sb": -1.56, "Ge": -3.06}, "in_equilibrium_with": ["solid Na₅SbO₅ (structure by analogy)", "solid Na₃SbO₃ from the Materials Project"]}, "unpaired_electrons": {"+1": 0, "0": 1, "-1": 0}, "capture_of_a_carrier": {"charge_before": 0, "captures": "hole", "zero_phonon_line_eV": 3.24, "relaxation_energy_eV": null, "mean_phonon_energy_meV": null, "huang_rhys_factor": null, "classical_barrier_to_nonradiative_capture_eV": null, "emission_peak_if_radiative_eV": null, "emission_width_at_300_K_eV": null}}, "ground_state": {"method": "r²SCAN", "program": "our DFT code", "energy_above_hull_meV_per_atom": 0, "magnetic_order": "none"}, "notes_on_the_results": {"notes": ["Aligned by the mean electrostatic potential, HSE06's valence-band top lies 0.80 eV below r²SCAN's, and its conduction-band bottom 0.26 eV above r²SCAN's, whose gap is 3.60 eV with the supercell's settings. Unless it is said below, a deep level stays put while those edges move, so its depth changes by that edge's shift.", "The formation energies and levels are from single points in our DFT code with r²SCAN, at the same k-point, on the structures that VASP relaxed: the perfect cell's and the defect's at charges of +1, 0 and −1. The elements' energies are our DFT code's too, as the chemical potentials are. The structures, the spins, the orbitals that decide which states count and the relaxation that follows a capture are VASP's. So are r²SCAN's own gap and band edges above, and the energy by which the perfect crystal traps a carrier, which therefore compares only roughly with the energies here.", "At a charge of +1, it has 4 O at 1.89 Å, where Ge had 4 O at 1.75 to 1.78 Å. At a charge of 0, with one unpaired electron and 87% of the atoms' spin on two O and one Sb, it has 4 O at 1.93 to 2.00 Å, where Ge had 4 O at 1.75 to 1.78 Å, and one O atom has moved 1.4 Å off its site. At a charge of −1, it has 4 O at 1.99 to 2.11 Å, where Ge had 4 O at 1.75 to 1.78 Å, and lies 0.4 Å off the site, and one O atom has moved 1.7 Å off its site.", "At a charge of 0 the defect can capture a hole from the valence-band top, which frees 3.24 eV. The energy that the atoms then give to phonons is too sensitive to the small forces that were left on the initial structure, so it isn't given, and nor is what follows from it. Any error in HSE06's gap passes into these energies. The hole is taken from its band's edge, though by this method it first traps itself in this crystal, by 0.87 eV, which would lower the zero-phonon line by as much.", "O₂ is taken as no richer than at 1000 K and 1 bar, and all else is at 0 K. With the Fermi level less than 2.11 eV above the valence-band top, or less than 0.12 eV below the conduction-band bottom, its energy is below zero, so it would form until it had pushed the Fermi level back.", "The charge 0 is stable by only 0.08 eV, which is within this method's error, so it may not be stable at all. Only the nearest neighbours are listed, so longer bonds may be left out. HSE06 often makes so wide a gap too narrow, by a few tenths of an eV or, in the widest, by over 2 eV, so levels may lie further from one edge or both than is given, and one just inside the true gap may be missed. The edges' error also passes into the formation energies of charged states, and of those with a shallow or localised carrier."]}, "run_times": {"this_property": ["Our DFT code, r²SCAN single point, 5 runs: from 12 s (72 atoms, 1 k-point) to 88 s (72 atoms, 1 k-point, spin-polarised) on 4 vCPUs, summing to 2.8 min.", "Our DFT code, HSE06 single point with band energies (18 atoms, 24 k-points, bands at 2 k-points): 78 s on 16 vCPUs (AMD EPYC).", "Our DFT code, r²SCAN single point with band energies (18 atoms, 75 k-points, bands at 4 k-points): 7 s on 16 vCPUs (AMD EPYC).", "Our DFT code, r²SCAN DFPT Γ-point phonons, permittivity and Born charges with their ground state (18 atoms, 48 k-points, further k-points of its own for the field's response): 52 s on 16 vCPUs (AMD EPYC).", "pydefect, finite-size charge corrections, 11 runs: 1 to 2 s each on 4 vCPUs (Intel Xeon), summing to 21 s.", "Its runs, timed or not, include those on the perfect crystal, and any on an element, but not those behind its hull of competing phases."]}}